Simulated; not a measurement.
{"formula": "C10H13NO5Rh", "space_group": "P-1", "property": "relaxed structure and formation energy", "method": {"name": "r²SCAN+rVV10", "program": "dft", "known_error": "On molecular and organic crystals with hydrogen in our tests, none with a Hubbard U, it put 14 formation energies 0.1 eV per atom below their measured enthalpies, and made volumes 5% too small, on average. Its competing phases and elements may have used any of our builds. Put on one zero, their energies agreed within 0.13 meV per atom in nine of ten, but about one magnetic run in fifty ended in another state."}, "notes": ["The hull is built from a list of measured and predicted phases of these elements, in the same method. Most of those were relaxed by a learned potential and then loosely by DFT, which in a few left the potential's cell as it was.", "In our tests the cohesive energies of 22 transition metals missed by 0.4 eV per atom on average, and a compound carries its elements' errors in proportion.", "The formation energy leaves out zero-point energy, which matters with so much hydrogen.", "The cohesive energy is relative to free atoms, and not to free molecules.", "An organic compound can lie far above the hull and still keep, since its bonds change only over high barriers.", "The groups are judged by their atoms' distances, and leave out bonds to metals.", "A label such as H1 counts that element's sites, in the structure's order.", "The formation energy is relative to N₂ molecules, H₂ molecules, fcc Rh, graphite and O₂ molecules.", "Our list of phases has no other structure of this formula, so none was compared.", "In a crystal of molecules, the gap in r²SCAN+rVV10 was typically 35 to 45% narrower than by G₀W₀ in our tests."], "structure": {"cell": {"a": 6.991, "b": 8.041, "c": 10.454, "alpha": 91.21, "beta": 96.49, "gamma": 115.01}, "sites": [["N", "2i", 0.1316, 0.3906, 0.23], ["H", "2i", 0.0413, 1.0118, 0.3741], ["H", "2i", 0.018, 0.8706, 0.0493], ["H", "2i", 0.0322, 0.4844, 0.6882], ["H", "2i", 0.0916, 0.8359, 0.3043], ["H", "2i", 0.0977, 0.0957, 0.7796], ["H", "2i", 0.2459, 0.9405, 0.54], ["H", "2i", 0.2722, 0.2535, 0.1344], ["H", "2i", 0.3307, 0.5864, 0.8716], ["H", "2i", 0.3043, 0.7537, 0.1763], ["H", "2i", 0.2793, 0.8903, 0.7031], ["H", "2i", 0.427, 0.9605, 0.102], ["H", "2i", 0.4258, 0.2849, 0.8485], ["H", "2i", 0.5016, 0.0445, 0.6363], ["Rh", "2i", 0.3736, 0.4648, 0.4039], ["C", "2i", 0.0266, 0.7828, 0.9723], ["C", "2i", 0.0342, 0.5665, 0.7726], ["C", "2i", 0.0327, 0.1181, 0.6855], ["C", "2i", 0.1355, 0.2851, 0.1301], ["C", "2i", 0.2004, 0.625, 0.8737], ["C", "2i", 0.1988, 0.7376, 0.9761], ["C", "2i", 0.2033, 0.2597, 0.6206], ["C", "2i", 0.3533, 0.9201, 0.6148], ["C", "2i", 0.3726, 0.8104, 0.0888], ["C", "2i", 0.4008, 0.7635, 0.5738], ["O", "2i", 0.1538, 0.2823, 0.5045], ["O", "2i", 0.3021, 0.6709, 0.468], ["O", "2i", 0.3868, 0.3487, 0.6861], ["O", "2i", 0.4602, 0.2634, 0.3517], ["O", "2i", 0.4558, 0.233, 0.9276]], "relaxed_in": "r²SCAN+rVV10", "before_relaxation": {"source": "a measured one from the Crystallography Open Database", "space_group": "P-1", "cell": {"a": 7.275, "b": 8.237, "c": 10.757, "alpha": 91.87, "beta": 98.02, "gamma": 115.06}, "sites": [["N", "2i", 0.1323, 0.3855, 0.2325], ["H", "2i", 0.0114, 0.9731, 0.369], ["H", "2i", 0.021, 0.8493, 0.0367], ["H", "2i", 0.0295, 0.506, 0.7007], ["H", "2i", 0.0404, 0.8138, 0.3048], ["H", "2i", 0.1202, 0.1235, 0.7627], ["H", "2i", 0.2303, 0.8958, 0.5597], ["H", "2i", 0.2404, 0.2535, 0.1315], ["H", "2i", 0.2933, 0.5945, 0.8689], ["H", "2i", 0.302, 0.7572, 0.1612], ["H", "2i", 0.3164, 0.8861, 0.6998], ["H", "2i", 0.4175, 0.933, 0.0979], ["H", "2i", 0.4577, 0.2916, 0.8621], ["H", "2i", 0.4622, 0.0165, 0.6159], ["Rh", "2i", 0.3742, 0.462, 0.4056], ["C", "2i", 0.0253, 0.7777, 0.9696], ["C", "2i", 0.0263, 0.5744, 0.7701], ["C", "2i", 0.0575, 0.1403, 0.6825], ["C", "2i", 0.1309, 0.2836, 0.132], ["C", "2i", 0.1872, 0.6288, 0.8707], ["C", "2i", 0.1894, 0.7338, 0.9733], ["C", "2i", 0.2201, 0.2714, 0.618], ["C", "2i", 0.3479, 0.9015, 0.616], ["C", "2i", 0.3592, 0.8025, 0.0864], ["C", "2i", 0.4021, 0.7557, 0.5734], ["O", "2i", 0.1684, 0.2869, 0.5036], ["O", "2i", 0.3079, 0.6648, 0.4682], ["O", "2i", 0.3999, 0.3578, 0.6812], ["O", "2i", 0.4581, 0.2657, 0.3544], ["O", "2i", 0.4851, 0.25, 0.9265]]}}, "values": {"formation_energy_eV_per_atom": -0.413, "energy_above_hull_meV_per_atom": 171, "cohesive_energy_eV_per_atom": 4.82, "band_gap_eV": 2.36, "gap_is_direct": true, "least_direct_gap_eV": 2.36, "density_g_per_cm3": 2.08, "volume_Å3_per_atom": 8.79, "magnetic_order": "none", "covalent_groups_of_non_metals_per_formula_unit": {"C6H7NO": 1, "C2H3O2": 2}, "dimensions_of_bonding": 0, "is_polar": false, "nearest_neighbours_Å": {"H–O": 0.98, "H–C": 1.08, "C–O": 1.26, "N–C": 1.34, "C–C": 1.38, "Rh–O": 2.04}, "neighbours": {"N": "2 C at 1.34 Å (118° apart) and 1 Rh at 2.22 Å", "H1, H2, H3, H4, H5, H6, H7, H8, H9, H10, H11 and H13": "1 C at 1.08 to 1.10 Å", "H12": "1 O at 0.98 Å, facing 1 O at 1.81 Å (O–H···O 168°)", "Rh": "4 O (3 at 2.04 and 1 at 2.06 Å), 1 N at 2.22 Å and 1 Rh at 2.41 Å", "C1 and C5": "1 H at 1.08 Å and 2 C at 1.38 to 1.39 Å (C–C–C 119 to 120°)", "C2 and C4": "1 H at 1.08 to 1.09 Å, 1 N at 1.34 Å and 1 C at 1.38 to 1.39 Å (N–C–C 122 to 123°)", "C3 and C8": "3 H at 1.09 Å and 1 C at 1.50 Å", "C6": "3 C (2 at 1.39 and 1 at 1.50 Å)", "C7 and C10": "2 O at 1.26 to 1.28 Å (125 to 126° apart) and 1 C at 1.50 Å", "C9": "2 H at 1.10 Å (106° apart), 1 O at 1.41 Å and 1 C at 1.50 Å (O–C–C 112°)", "O1, O2, O3 and O4": "1 C at 1.26 to 1.28 Å and 1 Rh at 2.04 to 2.06 Å (C–O–Rh 119 to 121°)", "O5": "1 H at 0.98 Å and 1 C at 1.41 Å"}, "lowest_mixture_of_other_formulas": [{"formula": "H2O", "space_group": "R-3", "share_of_atoms": 0.4, "formation_energy_eV_per_atom": -1.067, "structure_is_from": "the Materials Project"}, {"formula": "C", "share_of_atoms": 0.333}, {"formula": "NH3·H2O", "space_group": "Pbca", "share_of_atoms": 0.233, "formation_energy_eV_per_atom": -0.675}, {"formula": "Rh", "share_of_atoms": 0.033}], "energy_above_that_mixture_meV_per_atom": 171}, "measured": ["Measured at an unlisted temperature: a = 7.275 Å, b = 8.237 Å, c = 10.757 Å, α = 91.87°, β = 98.02° and γ = 115.06° (Zeitschrift für Kristallographie - New Crystal Structures 226, 147, 2011; COD 8103137). The relaxed volume is 8.3% smaller. In the measured cell, the relaxed fractional coordinates put every atom but H within 0.21 Å of its measured place, and every H within 0.42 Å. A measured place of H is often rough, above all where it was found with X-rays, which hardly see H and put it too near the atom that it is bonded to."], "notes_on_the_results": {"notes": ["DFT reaches this structure both by itself and after a learned potential has taken the relaxation's first steps. No distortion of lower symmetry was looked for, except any that an order of spins or orbitals brings, so the crystal may be unstable against one.", "Its volume ends 8% smaller than in the measured structure from which it began. The calculation leaves out thermal and zero-point expansion.", "The strongest bonds, judged by their lengths, form separate Rh₂C₂₀O₁₀N₂H₂₆ groups, and the shortest contact between those is H–O at 1.81 Å. Between atoms other than H it is O–O at 2.77 Å.", "No moments survive from a start with parallel spins.", "The band gap is direct, at the zone-boundary point k = (0.5, 0, 0). The valence bands are as high at the zone-boundary point k = (0, 0.5, 0), to within 0.01 eV. Here k is in the reciprocal axes of the conventional cell."]}, "run_times": {"relaxation_and_ground_state": ["The learned potential PET-MAD, first guess at the structure, which DFT may not use (60 atoms): 41 s on 4 vCPUs (AMD EPYC).", "r²SCAN+rVV10 single point, 2 runs (60 atoms, 18 k-points, spin-polarised): 16 to 19 s each on 16 vCPUs (Intel Xeon).", "r²SCAN+rVV10 relaxation, 4 runs (60 atoms): from 25 s (80 k-points, 2 steps) to 57 s (18 k-points, 15 steps) on 16 vCPUs (Intel Xeon), summing to 2.4 min.", "r²SCAN+rVV10 single point with band energies, 2 runs (60 atoms, 18 k-points): 23 s (bands at 39 k-points) and 34 s (bands at 93 k-points) on 16 vCPUs (Intel Xeon).", "Together these used 66 vCPU-minutes."]}}